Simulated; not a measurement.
{"formula": "Rb3In3SnO8", "space_group": "R-3m", "property": "spin–orbit splittings at the band edges", "method": {"name": "r²SCAN with spin–orbit coupling", "program": "dft", "known_error": "In our tests on 11 semiconductors with no atom heavier than tellurium, r²SCAN's split-off energies were typically 5% under the measured ones (in Carrier and Wei, arXiv:cond-mat/0403409), while its gaps are usually too narrow, and its spin splittings have had only one test against measurement (Sakano et al., arXiv:1205.3005)."}, "notes": ["The bands, and so the gap, were made self-consistent with spin–orbit coupling, with no atom moved.", "The crystal has an inversion, which with time reversal keeps every level twofold, so no band's spins are split.", "Coordinates of k are in the reciprocal axes of the conventional cell.", "The remaining notes are on the crystal's structure and ground state.", "The gap in r²SCAN is typically 20 to 30% too narrow, by our tests."], "structure": {"cell": {"a": 6.56, "c": 19.626}, "sites": [["Rb", "9d", 0.5, 0, 0.5], ["In", "9e", 0.5, 0, 0], ["Sn", "3a", 0, 0, 0], ["O", "6c", 0, 0, 0.2773], ["O", "18h", 0.1585, 0.8415, 0.0557]], "relaxed_in": "r²SCAN", "starting_structure": "a guess, made by putting other elements into another crystal's structure, and relaxing or resizing it with learned potentials"}, "values": {"r²SCAN_gap_without_the_coupling_eV": 2.8, "r²SCAN_gap_with_the_coupling_eV": 2.8, "valence_top_at": "zone-boundary point k = (0, 0, 1.5)", "conduction_bottom_at": "Γ", "valence_spin_splitting_meV": 0, "valence_spin_splitting_coefficient_α_eV_Å": 0, "conduction_spin_splitting_meV": 0, "conduction_spin_splitting_coefficient_α_eV_Å": 0}, "ground_state": {"method": "r²SCAN", "program": "dft", "energy_above_hull_meV_per_atom": 1, "magnetic_order": "none"}, "notes_on_the_results": {"notes": ["Without the coupling, neither edge is a threefold level that lies clear of the other bands, so no split-off energy is given."]}, "run_times": {"this_property": ["r²SCAN+SOC single point with band energies (15 atoms, 50 k-points, with a search for the band edges over many further k-points): 14 s on 16 vCPUs (Intel Xeon)."]}}